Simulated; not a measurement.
{"series": "Fluorite oxides with 1 Ba on cation sites and 1 anion vacancy, in a cell of 32 formula units, as a (111) film at 0% strain", "what_changes": "the host", "about": "These values are gathered from the members' own records, and the series may have further members that aren't given here. A pair of members is compared in the methods that have both. The methods disagree on it if two put it in opposite orders, each by more than any stated margin, and it's otherwise too close to tell if one is within that margin. Signs are counted likewise. A percentage is null where the mean size is within the margin. Agreement between methods doesn't show that they're right.", "quantities": [{"quantity": "the monoclinic (P2₁/c) phase's energy over that of the polar phase in the film's named orientation, in meV per formula unit", "methods_and_checks": ["DFT, from structures that the learned potential PET-MAD proposed. Each semilocal functional has its own relaxations, and any other method is a single point on those of r²SCAN+rVV10. A film is a bulk cell, strained from its own composition's stress-free polar phase. This phase takes its lowest orientation on that plane in r²SCAN+rVV10, while the polar one that it's set against isn't turned. The other methods mostly keep that orientation, which needn't be their lowest. The nearest checks against measurements follow, for r²SCAN+rVV10. The tetragonal phase's energy over the monoclinic's at 0 K, against the heats of that change in hot HfO2 and ZrO2: 28% too high on 2 values (mark 30%); the change is 98% off. This missed our marks. Whether the dopants with which one lab found a high remanent polarisation (Y, La, Sr, Ba, Nd, Sm and Er) favour polar over monoclinic HfO2, at 6.25%, more than those with a low one (Al, Ga, In, Mg, Co and Ni): 42 of 42 pairs go the right way. This met our marks. The order within either group wasn't tested. Which way HfO2's phases move with more Y, Sr, Ba, Mg or Ce, against experiment: 5 of 6 go the right way. This met our marks. The wrong one is Mg's."], "members": [{"member": "Hf0.5Zr0.5O2", "r²SCAN+rVV10": 59.7, "r²SCAN": 50.0, "PBEsol": 54.5, "LDA": 59.0, "HSE06": 35.3}, {"member": "HfO2", "note": "A cell that was begun as the Pbcn phase ended nearest to the monoclinic one, 14.6 meV per formula unit lower in r²SCAN+rVV10, and isn't counted. Its own record lists a doubt. The cell that is listed as the monoclinic phase is strongly distorted, and lies 27% of the way to the polar phase.", "r²SCAN": 33.0, "PBEsol": 43.2, "LDA": 65.8, "HSE06": 17.1}, {"member": "ZrO2", "note": "Its own record lists a doubt. The cell that is listed as the monoclinic phase is strongly distorted, and lies 25% of the way to the antipolar phase.", "PBEsol": 49.3, "LDA": 54.1, "HSE06": 59.3}]}, {"quantity": "the tetragonal (P4₂/nmc) phase's energy over that of the polar phase in the film's named orientation, in meV per formula unit", "methods_and_checks": ["DFT, from structures that the learned potential PET-MAD proposed. Each semilocal functional has its own relaxations, and any other method is a single point on those of r²SCAN+rVV10. A film is a bulk cell, strained from its own composition's stress-free polar phase. This phase takes its lowest orientation on that plane in r²SCAN+rVV10, while the polar one that it's set against isn't turned. The other methods mostly keep that orientation, which needn't be their lowest. The nearest checks against measurements follow, for r²SCAN+rVV10. The tetragonal phase's energy over the monoclinic's at 0 K, against the heats of that change in hot HfO2 and ZrO2: 28% too high on 2 values (mark 30%); the change is 98% off. This missed our marks. Whether the dopants with which one lab found a high remanent polarisation (Y, La, Sr, Ba, Nd, Sm and Er) favour polar over monoclinic HfO2, at 6.25%, more than those with a low one (Al, Ga, In, Mg, Co and Ni): 42 of 42 pairs go the right way. This met our marks. The order within either group wasn't tested. Which way HfO2's phases move with more Y, Sr, Ba, Mg or Ce, against experiment: 5 of 6 go the right way. This met our marks. The wrong one is Mg's."], "members": [{"member": "Hf0.5Zr0.5O2", "note": "Its own record lists a doubt. The cell that is listed as tetragonal is so only on average. It has distorted with the cell's own period, and only 52% of the Hf and Zr that could have eight bonds keep them. An undistorted tetragonal phase would lie higher.", "r²SCAN": 43.0, "PBEsol": 36.4, "LDA": 27.5, "HSE06": 39.7}, {"member": "HfO2", "note": "Its own record lists a doubt. The cell that is listed as tetragonal is so only on average. It has distorted with the cell's own period, and only 52% of the Hf and Zr that could have eight bonds keep them. An undistorted tetragonal phase would lie higher.", "r²SCAN+rVV10": 51.1, "r²SCAN": 53.4, "PBEsol": 44.2, "LDA": 37.3, "HSE06": 46.7}, {"member": "ZrO2", "r²SCAN+rVV10": 26.2, "r²SCAN": 28.3, "PBEsol": 24.1, "LDA": 12.3, "HSE06": 27.8}]}, {"quantity": "the best-oriented polar phase's energy over that of the polar phase in the film's named orientation, in meV per formula unit", "methods_and_checks": ["DFT, from structures that the learned potential PET-MAD proposed. Each semilocal functional has its own relaxations, and any other method is a single point on those of r²SCAN+rVV10. A film is a bulk cell, strained from its own composition's stress-free polar phase. This phase takes its lowest orientation on that plane in r²SCAN+rVV10, while the polar one that it's set against isn't turned. The other methods mostly keep that orientation, which needn't be their lowest. The nearest checks against measurements follow, for r²SCAN+rVV10. The tetragonal phase's energy over the monoclinic's at 0 K, against the heats of that change in hot HfO2 and ZrO2: 28% too high on 2 values (mark 30%); the change is 98% off. This missed our marks. Whether the dopants with which one lab found a high remanent polarisation (Y, La, Sr, Ba, Nd, Sm and Er) favour polar over monoclinic HfO2, at 6.25%, more than those with a low one (Al, Ga, In, Mg, Co and Ni): 42 of 42 pairs go the right way. This met our marks. The order within either group wasn't tested. Which way HfO2's phases move with more Y, Sr, Ba, Mg or Ce, against experiment: 5 of 6 go the right way. This met our marks. The wrong one is Mg's."], "members": [{"member": "Hf0.5Zr0.5O2", "r²SCAN+rVV10": 0.0, "r²SCAN": 0.0, "PBEsol": 0.0, "LDA": 0.0, "HSE06": 0.0}, {"member": "HfO2", "r²SCAN+rVV10": 0.0, "r²SCAN": 0.0, "PBEsol": 0.0, "LDA": 0.0, "HSE06": 0.0}, {"member": "ZrO2", "r²SCAN+rVV10": 0.0, "r²SCAN": 0.0, "PBEsol": 0.0, "LDA": 0.0, "HSE06": 0.0}], "agreement": {"margin": 2.0, "all methods": {"on_each_member's_sign": {"agree": 0, "disagree": 0, "too_close_to_tell": 3}, "on_each_pair's_order": {"agree": 0, "disagree": 0, "too_close_to_tell": 3}}, "r²SCAN against r²SCAN+rVV10": {"on_each_member's_sign": {"agree": 0, "disagree": 0, "too_close_to_tell": 3}, "on_each_pair's_order": {"agree": 0, "disagree": 0, "too_close_to_tell": 3}, "mean_difference": 0.0, "mean_absolute_difference_as_percent_of_the_mean_size": null, "mean_absolute_difference_in_changes_between_members_as_percent_of_their_mean_size": null}, "PBEsol against r²SCAN+rVV10": {"on_each_member's_sign": {"agree": 0, "disagree": 0, "too_close_to_tell": 3}, "on_each_pair's_order": {"agree": 0, "disagree": 0, "too_close_to_tell": 3}, "mean_difference": 0.0, "mean_absolute_difference_as_percent_of_the_mean_size": null, "mean_absolute_difference_in_changes_between_members_as_percent_of_their_mean_size": null}, "LDA against r²SCAN+rVV10": {"on_each_member's_sign": {"agree": 0, "disagree": 0, "too_close_to_tell": 3}, "on_each_pair's_order": {"agree": 0, "disagree": 0, "too_close_to_tell": 3}, "mean_difference": 0.0, "mean_absolute_difference_as_percent_of_the_mean_size": null, "mean_absolute_difference_in_changes_between_members_as_percent_of_their_mean_size": null}, "HSE06 against r²SCAN+rVV10": {"on_each_member's_sign": {"agree": 0, "disagree": 0, "too_close_to_tell": 3}, "on_each_pair's_order": {"agree": 0, "disagree": 0, "too_close_to_tell": 3}, "mean_difference": 0.0, "mean_absolute_difference_as_percent_of_the_mean_size": null, "mean_absolute_difference_in_changes_between_members_as_percent_of_their_mean_size": null}}}, {"quantity": "the polar phase's gap, in eV", "methods_and_checks": ["DFT, from structures that the learned potential PET-MAD proposed. Each semilocal functional has its own relaxations, and any other method is a single point on those of r²SCAN+rVV10. A film is a bulk cell, strained from its own composition's stress-free polar phase. The gap counts a defect's level. The nearest checks against measurements follow. The HSE06 gap, against a film of Hf0.5Zr0.5O2: 6% too high on 1 value (mark 10%). This met our marks."], "members": [{"member": "Hf0.5Zr0.5O2", "r²SCAN+rVV10": 4.32, "r²SCAN": 4.32, "PBEsol": 3.79, "LDA": 3.79, "HSE06": 5.4}, {"member": "HfO2", "r²SCAN+rVV10": 4.5, "r²SCAN": 4.52, "PBEsol": 3.93, "LDA": 3.91, "HSE06": 5.58}, {"member": "ZrO2", "r²SCAN+rVV10": 4.21, "r²SCAN": 4.22, "PBEsol": 3.7, "LDA": 3.7, "HSE06": 5.29}], "agreement": {"margin": 0.03, "all methods": {"on_each_member's_sign": {"agree": 3, "disagree": 0}, "on_each_pair's_order": {"agree": 3, "disagree": 0}}, "r²SCAN against r²SCAN+rVV10": {"on_each_member's_sign": {"agree": 3, "disagree": 0}, "on_each_pair's_order": {"agree": 3, "disagree": 0}, "mean_difference": 0.01, "mean_absolute_difference_as_percent_of_the_mean_size": 0.2, "mean_absolute_difference_in_changes_between_members_as_percent_of_their_mean_size": 6.9}, "PBEsol against r²SCAN+rVV10": {"on_each_member's_sign": {"agree": 3, "disagree": 0}, "on_each_pair's_order": {"agree": 3, "disagree": 0}, "mean_difference": -0.537, "mean_absolute_difference_as_percent_of_the_mean_size": 12.4, "mean_absolute_difference_in_changes_between_members_as_percent_of_their_mean_size": 20.7}, "LDA against r²SCAN+rVV10": {"on_each_member's_sign": {"agree": 3, "disagree": 0}, "on_each_pair's_order": {"agree": 3, "disagree": 0}, "mean_difference": -0.543, "mean_absolute_difference_as_percent_of_the_mean_size": 12.5, "mean_absolute_difference_in_changes_between_members_as_percent_of_their_mean_size": 27.6}, "HSE06 against r²SCAN+rVV10": {"on_each_member's_sign": {"agree": 3, "disagree": 0}, "on_each_pair's_order": {"agree": 3, "disagree": 0}, "mean_difference": 1.08, "mean_absolute_difference_as_percent_of_the_mean_size": 24.9, "mean_absolute_difference_in_changes_between_members_as_percent_of_their_mean_size": 0.0}}}, {"quantity": "the barrier to uniform reversal by the tetragonal structure, in meV per formula unit", "methods_and_checks": ["DFT, from structures that the learned potential PET-MAD proposed. Each semilocal functional has its own relaxations, and any other method is a single point on those of r²SCAN+rVV10. A film is a bulk cell, strained from its own composition's stress-free polar phase. A barrier is its top over the starting state, so it leaves out the larger climb from any lower structure on the way. Barriers have no measured values. The nearest checks against measurements follow, for r²SCAN+rVV10. The steepest slope of a uniform reversal's energy against its polarisation, on the route where it's least, against the coercive fields along c of (111) HfO2 films with Ce, Y or Zr: 7.7 times as large on 5 values (mark 50%). This missed our marks. Films switch by nuclei and moving walls."], "members": [{"member": "Hf0.5Zr0.5O2", "r²SCAN+rVV10": 69.3, "r²SCAN": 66.7, "PBEsol": 64.7, "LDA": 62.9, "HSE06": 61.3}, {"member": "HfO2", "r²SCAN+rVV10": 78.5, "r²SCAN": 73.8, "PBEsol": 70.9, "LDA": 74.7, "HSE06": 69.0}, {"member": "ZrO2", "note": "No value, as the reversed state relaxed to a structure nearer to the tetragonal phase."}], "agreement": {"margin": 2.0, "all methods": {"on_each_member's_sign": {"agree": 2, "disagree": 0}, "on_each_pair's_order": {"agree": 1, "disagree": 0}}, "r²SCAN against r²SCAN+rVV10": {"on_each_member's_sign": {"agree": 2, "disagree": 0}, "on_each_pair's_order": {"agree": 1, "disagree": 0}, "mean_difference": -3.65, "mean_absolute_difference_as_percent_of_the_mean_size": 4.9, "mean_absolute_difference_in_changes_between_members_as_percent_of_their_mean_size": 22.8}, "PBEsol against r²SCAN+rVV10": {"on_each_member's_sign": {"agree": 2, "disagree": 0}, "on_each_pair's_order": {"agree": 1, "disagree": 0}, "mean_difference": -6.1, "mean_absolute_difference_as_percent_of_the_mean_size": 8.3, "mean_absolute_difference_in_changes_between_members_as_percent_of_their_mean_size": 32.6}, "LDA against r²SCAN+rVV10": {"on_each_member's_sign": {"agree": 2, "disagree": 0}, "on_each_pair's_order": {"agree": 1, "disagree": 0}, "mean_difference": -5.1, "mean_absolute_difference_as_percent_of_the_mean_size": 6.9, "mean_absolute_difference_in_changes_between_members_as_percent_of_their_mean_size": 28.3}, "HSE06 against r²SCAN+rVV10": {"on_each_member's_sign": {"agree": 2, "disagree": 0}, "on_each_pair's_order": {"agree": 1, "disagree": 0}, "mean_difference": -8.75, "mean_absolute_difference_as_percent_of_the_mean_size": 11.8, "mean_absolute_difference_in_changes_between_members_as_percent_of_their_mean_size": 16.3}}}, {"quantity": "the barrier to uniform reversal across the cation planes, in meV per formula unit", "methods_and_checks": ["DFT, from structures that the learned potential PET-MAD proposed. Each semilocal functional has its own relaxations, and any other method is a single point on those of r²SCAN+rVV10. A film is a bulk cell, strained from its own composition's stress-free polar phase. A barrier is its top over the starting state, so it leaves out the larger climb from any lower structure on the way. Barriers have no measured values. The nearest checks against measurements follow, for r²SCAN+rVV10. The steepest slope of a uniform reversal's energy against its polarisation, on the route where it's least, against the coercive fields along c of (111) HfO2 films with Ce, Y or Zr: 7.7 times as large on 5 values (mark 50%). This missed our marks. Films switch by nuclei and moving walls."], "members": [{"member": "Hf0.5Zr0.5O2", "r²SCAN+rVV10": 143.5, "r²SCAN": 154.3, "PBEsol": 144.9, "LDA": 143.4, "HSE06": 170.1}, {"member": "HfO2", "r²SCAN+rVV10": 158.3, "r²SCAN": 169.6, "PBEsol": 157.9, "LDA": 155.0, "HSE06": 183.0}, {"member": "ZrO2", "r²SCAN+rVV10": 126.3, "r²SCAN": 136.9, "PBEsol": 129.7, "LDA": 128.8, "HSE06": 155.2}], "agreement": {"margin": 2.0, "all methods": {"on_each_member's_sign": {"agree": 3, "disagree": 0}, "on_each_pair's_order": {"agree": 3, "disagree": 0}}, "r²SCAN against r²SCAN+rVV10": {"on_each_member's_sign": {"agree": 3, "disagree": 0}, "on_each_pair's_order": {"agree": 3, "disagree": 0}, "mean_difference": 10.9, "mean_absolute_difference_as_percent_of_the_mean_size": 7.6, "mean_absolute_difference_in_changes_between_members_as_percent_of_their_mean_size": 2.2}, "PBEsol against r²SCAN+rVV10": {"on_each_member's_sign": {"agree": 3, "disagree": 0}, "on_each_pair's_order": {"agree": 3, "disagree": 0}, "mean_difference": 1.47, "mean_absolute_difference_as_percent_of_the_mean_size": 1.2, "mean_absolute_difference_in_changes_between_members_as_percent_of_their_mean_size": 11.9}, "LDA against r²SCAN+rVV10": {"on_each_member's_sign": {"agree": 3, "disagree": 0}, "on_each_pair's_order": {"agree": 3, "disagree": 0}, "mean_difference": -0.3, "mean_absolute_difference_as_percent_of_the_mean_size": 1.4, "mean_absolute_difference_in_changes_between_members_as_percent_of_their_mean_size": 18.1}, "HSE06 against r²SCAN+rVV10": {"on_each_member's_sign": {"agree": 3, "disagree": 0}, "on_each_pair's_order": {"agree": 3, "disagree": 0}, "mean_difference": 26.7, "mean_absolute_difference_as_percent_of_the_mean_size": 18.7, "mean_absolute_difference_in_changes_between_members_as_percent_of_their_mean_size": 13.1}}}, {"quantity": "the barrier on the lowest free path found, in meV per formula unit", "methods_and_checks": ["DFT, from structures that the learned potential PET-MAD proposed. Each semilocal functional has its own relaxations, and any other method is a single point on those of r²SCAN+rVV10. A film is a bulk cell, strained from its own composition's stress-free polar phase. A barrier is its top over the starting state, so it leaves out the larger climb from any lower structure on the way. On a free path the rows of atoms needn't reverse in step, so its barrier depends on the cell's size. The main method is r²SCAN+rVV10. The other methods have only the saddle that is highest in the main one. Barriers have no measured values. The nearest checks against measurements follow, for r²SCAN+rVV10. The steepest slope of a uniform reversal's energy against its polarisation, on the route where it's least, against the coercive fields along c of (111) HfO2 films with Ce, Y or Zr: 7.7 times as large on 5 values (mark 50%). This missed our marks. Films switch by nuclei and moving walls."], "members": [{"member": "Hf0.5Zr0.5O2", "r²SCAN+rVV10": 49.2, "r²SCAN": 48.3, "PBEsol": 45.2, "LDA": 49.4, "HSE06": 48.6}, {"member": "HfO2", "r²SCAN+rVV10": 51.7, "r²SCAN": 50.5, "PBEsol": 47.1, "LDA": 50.6, "HSE06": 48.1}, {"member": "ZrO2", "note": "Not every route had a reversed state to search towards.", "r²SCAN+rVV10": 46.0, "r²SCAN": 46.4, "PBEsol": 43.3, "LDA": 47.0, "HSE06": 49.9}], "agreement": {"margin": 2.0, "all methods": {"on_each_member's_sign": {"agree": 3, "disagree": 0}, "on_each_pair's_order": {"agree": 0, "disagree": 0, "too_close_to_tell": 3}}, "r²SCAN against r²SCAN+rVV10": {"on_each_member's_sign": {"agree": 3, "disagree": 0}, "on_each_pair's_order": {"agree": 2, "disagree": 0, "too_close_to_tell": 1}, "mean_difference": -0.567, "mean_absolute_difference_as_percent_of_the_mean_size": 1.7, "mean_absolute_difference_in_changes_between_members_as_percent_of_their_mean_size": 28.1}, "PBEsol against r²SCAN+rVV10": {"on_each_member's_sign": {"agree": 3, "disagree": 0}, "on_each_pair's_order": {"agree": 1, "disagree": 0, "too_close_to_tell": 2}, "mean_difference": -3.77, "mean_absolute_difference_as_percent_of_the_mean_size": 7.7, "mean_absolute_difference_in_changes_between_members_as_percent_of_their_mean_size": 33.3}, "LDA against r²SCAN+rVV10": {"on_each_member's_sign": {"agree": 3, "disagree": 0}, "on_each_pair's_order": {"agree": 2, "disagree": 0, "too_close_to_tell": 1}, "mean_difference": 0.0333, "mean_absolute_difference_as_percent_of_the_mean_size": 1.6, "mean_absolute_difference_in_changes_between_members_as_percent_of_their_mean_size": 36.8}, "HSE06 against r²SCAN+rVV10": {"on_each_member's_sign": {"agree": 3, "disagree": 0}, "on_each_pair's_order": {"agree": 0, "disagree": 0, "too_close_to_tell": 3}, "mean_difference": -0.1, "mean_absolute_difference_as_percent_of_the_mean_size": 5.5, "mean_absolute_difference_in_changes_between_members_as_percent_of_their_mean_size": 131.6}}}, {"quantity": "the polarisation that reverses by the tetragonal structure, in μC/cm²", "methods_and_checks": ["DFT, from structures that the learned potential PET-MAD proposed. Each semilocal functional has its own relaxations, and any other method is a single point on those of r²SCAN+rVV10. A film is a bulk cell, strained from its own composition's stress-free polar phase. The nearest checks against measurements follow, for r²SCAN+rVV10. The polarisation by the tetragonal route, against spontaneous ones inferred from Y-doped HfO2 films: 12% off on 3 values (mark 20%). This met our marks. That polarisation, against √3 times the remanent one of (111) HfO2 films with Ce, Y or Zr: 2.1 times as large on 5 values (mark 20%); the changes are 46% off; 2 of 2 go the right way. This missed our marks. A remanent value counts only the part of a film that is polar and switches."], "members": [{"member": "Hf0.5Zr0.5O2", "r²SCAN+rVV10": 47.9, "r²SCAN": 46.2, "PBEsol": 48.8, "LDA": 50.1}, {"member": "HfO2", "r²SCAN+rVV10": 49.0, "r²SCAN": 47.1, "PBEsol": 49.4, "LDA": 51.6}, {"member": "ZrO2", "note": "No value, as the reversed state relaxed to a structure nearer to the tetragonal phase."}], "agreement": {"margin": 0.3, "all methods": {"on_each_member's_sign": {"agree": 2, "disagree": 0}, "on_each_pair's_order": {"agree": 1, "disagree": 0}}, "r²SCAN against r²SCAN+rVV10": {"on_each_member's_sign": {"agree": 2, "disagree": 0}, "on_each_pair's_order": {"agree": 1, "disagree": 0}, "mean_difference": -1.8, "mean_absolute_difference_as_percent_of_the_mean_size": 3.7, "mean_absolute_difference_in_changes_between_members_as_percent_of_their_mean_size": 18.2}, "PBEsol against r²SCAN+rVV10": {"on_each_member's_sign": {"agree": 2, "disagree": 0}, "on_each_pair's_order": {"agree": 1, "disagree": 0}, "mean_difference": 0.65, "mean_absolute_difference_as_percent_of_the_mean_size": 1.3, "mean_absolute_difference_in_changes_between_members_as_percent_of_their_mean_size": 45.5}, "LDA against r²SCAN+rVV10": {"on_each_member's_sign": {"agree": 2, "disagree": 0}, "on_each_pair's_order": {"agree": 1, "disagree": 0}, "mean_difference": 2.4, "mean_absolute_difference_as_percent_of_the_mean_size": 5.0, "mean_absolute_difference_in_changes_between_members_as_percent_of_their_mean_size": 36.4}}}, {"quantity": "the polarisation that reverses across the cation planes, in μC/cm²", "methods_and_checks": ["DFT, from structures that the learned potential PET-MAD proposed. Each semilocal functional has its own relaxations, and any other method is a single point on those of r²SCAN+rVV10. A film is a bulk cell, strained from its own composition's stress-free polar phase. The nearest checks against measurements follow, for r²SCAN+rVV10. The polarisation by the tetragonal route, against spontaneous ones inferred from Y-doped HfO2 films: 12% off on 3 values (mark 20%). This met our marks. That polarisation, against √3 times the remanent one of (111) HfO2 films with Ce, Y or Zr: 2.1 times as large on 5 values (mark 20%); the changes are 46% off; 2 of 2 go the right way. This missed our marks. A remanent value counts only the part of a film that is polar and switches."], "members": [{"member": "Hf0.5Zr0.5O2", "r²SCAN+rVV10": 63.9, "r²SCAN": 65.5, "PBEsol": 64.1, "LDA": 63.8}, {"member": "HfO2", "r²SCAN+rVV10": 64.8, "r²SCAN": 66.3, "PBEsol": 64.9, "LDA": 64.5}, {"member": "ZrO2", "r²SCAN+rVV10": 63.4, "r²SCAN": 64.8, "PBEsol": 63.5, "LDA": 63.2}], "agreement": {"margin": 0.3, "all methods": {"on_each_member's_sign": {"agree": 3, "disagree": 0}, "on_each_pair's_order": {"agree": 3, "disagree": 0}}, "r²SCAN against r²SCAN+rVV10": {"on_each_member's_sign": {"agree": 3, "disagree": 0}, "on_each_pair's_order": {"agree": 3, "disagree": 0}, "mean_difference": 1.5, "mean_absolute_difference_as_percent_of_the_mean_size": 2.3, "mean_absolute_difference_in_changes_between_members_as_percent_of_their_mean_size": 14.3}, "PBEsol against r²SCAN+rVV10": {"on_each_member's_sign": {"agree": 3, "disagree": 0}, "on_each_pair's_order": {"agree": 3, "disagree": 0}, "mean_difference": 0.133, "mean_absolute_difference_as_percent_of_the_mean_size": 0.2, "mean_absolute_difference_in_changes_between_members_as_percent_of_their_mean_size": 7.1}, "LDA against r²SCAN+rVV10": {"on_each_member's_sign": {"agree": 3, "disagree": 0}, "on_each_pair's_order": {"agree": 3, "disagree": 0}, "mean_difference": -0.2, "mean_absolute_difference_as_percent_of_the_mean_size": 0.3, "mean_absolute_difference_in_changes_between_members_as_percent_of_their_mean_size": 14.3}}}]}